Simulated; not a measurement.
{"material": "amorphous SiO₂/largely crystalline HfO₂ with an oxide layer of 75% Ga and 25% Sm", "family": "dipole layers between amorphous silica and largely crystalline hafnia", "design": {"dopant": "Ga", "codopant": "Sm", "share": 25}, "added_cations_1e14_per_cm2": {"Ga": 5.44, "Sm": 1.81}, "method": "Learned potentials made this structure. NEP89 quenched the two films, and PET-MAD relaxed them, and then, with every mass set to 25 u, melted the middle of the stack at 5000 K, held it at 3200 K for 4.5 ps, cooled it to 1400 K in 9 ps and then to 100 K, and relaxed it. r²SCAN in our DFT code at 500 eV (PAW, Γ point, dipole correction) then relaxed it for up to 12 steps, towards 0.12 eV/Å. Atoms tagged 0 stayed where the potentials put them, and those tagged 2 moved as one body. The undoped stacks' and crystalline oxides' values were calculated beforehand in our DFT code, with the same PAW files. A threshold shift is the vacuum step of a blank, which is the same stack with a layer of HfO₂, less this stack's. The learned potential is poor for open 4f shells, so it melted Y in place of Sm, and only the DFT relaxation tells the two apart. There Sm is trivalent, with its 4f electrons held in the core, so their levels are left out of the gap.", "check_against_measurements": "This method missed its check: for six elements, differences between mean shifts were 0.32 V off, where 0.25 was allowed and predicting no change gives 0.44. That supports a large change's direction, and not its size. The other quantities are unchecked. No measured shift was compared for Ga. No measured shift was compared for Sm.", "limits": "There is no silicon channel, gate metal or fixed charge, and the layer was put at the interface by hand. The potentials have no explicit long-range electrostatics. PET-MAD's energies favour large dipoles more than r²SCAN's do, so it probably exaggerates differences between layers. The slab's free faces can set its gap. The melt's height is fixed by an assumed volume for each oxide, which the added thickness mostly repeats.", "note": "This is one small glass. Its step scatters from glass to glass by 0.6 to 1.2 V, depending on the layer, so only the mean of many is a prediction. A state's shares are as our DFT code divides it among the atoms, and another division would give other shares.", "caution": "Some of these results are doubtful; see the notes after them.", "zero_of_the_shifts": "The blank only adds HfO₂ to HfO₂, which should shift nothing, yet its vacuum step lies 0.26 ± 0.05 V from that of the stack with no layer, for an unknown cause. So the zero of these shifts is unsure by about that much, and those from the blank were mostly more negative than the measured ones. This layer's mean shift is negative from the blank and positive from the stack with no layer, so the calculation doesn't show which way it moves a threshold.", "threshold_shift_of_all_cells_V": {"mean": -0.118, "standard_error": 0.086, "cells": 127, "mean_from_the_stack_with_no_layer": 0.145}, "r2SCAN": {"vacuum_step_hafnia_less_silica_eV": -0.983, "slab_gap_eV": 4.069, "highest_filled_state_shares": {"O": 0.95, "Si": 0.0, "Hf": 0.03, "Sm": 0.0, "Ga": 0.02}, "lowest_empty_state_shares": {"O": 0.51, "Si": 0.02, "Hf": 0.32, "Sm": 0.07, "Ga": 0.08}, "threshold_shift_V": -0.712, "largest_force_left_eV_per_angstrom": 0.07, "dopants": {"Ga": {"effective_coordination_number": 4.28, "oxygen_bond_angstrom": 1.881, "share_of_its_oxygens_on_Si": 0.42, "share_of_its_oxygens_on_Hf": 0.67}, "Sm": {"effective_coordination_number": 4.72, "oxygen_bond_angstrom": 2.292, "share_of_its_oxygens_on_Si": 0.64, "share_of_its_oxygens_on_Hf": 0.55}}, "Si_O_Si_bridges": 41, "oxygens_on_one_Si": 14, "O_O_bonds": 0}, "structure_from_the_learned_potentials": {"cell_angstrom": [10.5, 10.5, 29.0], "elements": "O O O O O Si Si O O O O O O O Si O O Si O O O Si Si Si Si O O Si O O O Si O Si O O O O O O O Si O O O Si O Si O O Si Si O O Si O Si O O Si Si O O O Si O Si O O Si O Si O O O O Hf Hf O Hf Hf O O O O O O O O Hf O O Hf Hf O Hf O Hf Hf O O O Hf O Hf Hf O Hf O Hf O O O O Hf O Hf Hf O Hf O Hf O Hf O O O O O O O O O O O O O O O Hf Hf Hf O O Sm Ga O O O O O Ga Ga O Ga O O O Ga O O Ga Sm O", "tags": "00010000110000011110000101110100111110010010011010111110110100111001111021121221221111122221212221111121122211212212122211121112221211222121211211111111111111111111", "positions_angstrom": [[8.595, 2.858, 5.324], [7.49, 2.323, 7.634], [4.572, 2.184, 7.919], [2.731, 8.447, 12.542], [8.938, 7.068, 8.576], [7.246, 3.088, 6.225], [4.482, 1.883, 6.329], [7.182, 4.684, 6.508], [8.848, 6.366, 16.547], [4.804, 0.092, 9.533], [0.291, 10.341, 7.989], [3.583, 8.041, 5.872], [9.866, 8.601, 6.282], [5.073, 6.066, 6.436], [10.054, 2.414, 5.926], [10.102, 4.409, 11.67], [2.272, 4.037, 11.89], [4.78, 1.695, 9.442], [3.559, 2.284, 10.337], [5.875, 2.416, 5.645], [7.478, 7.368, 6.474], [3.532, 6.531, 6.476], [8.811, 2.454, 8.556], [4.26, 7.967, 11.99], [6.568, 6.095, 7.011], [8.808, 3.756, 9.46], [2.433, 10.125, 10.59], [2.402, 2.638, 17.883], [2.935, 6.519, 7.997], [3.635, 4.829, 9.806], [10.207, 0.818, 5.588], [3.209, 9.513, 6.46], [6.146, 2.171, 10.222], [2.151, 9.999, 12.186], [9.462, 10.236, 15.287], [7.845, 7.259, 14.08], [9.015, 1.16, 9.482], [2.65, 5.409, 5.662], [6.499, 6.269, 8.632], [6.474, 1.837, 13.011], [4.184, 0.282, 6.084], [2.167, 3.931, 6.204], [1.251, 5.668, 10.088], [8.343, 9.506, 8.101], [10.048, 2.59, 7.536], [7.674, 6.837, 9.611], [8.833, 2.999, 16.288], [9.527, 10.202, 8.998], [7.902, 5.726, 10.74], [0.786, 3.398, 5.5], [3.602, 3.765, 11.022], [2.708, 0.651, 14.804], [9.787, 9.36, 10.33], [4.172, 8.202, 10.383], [1.072, 5.131, 11.68], [2.064, 4.099, 7.838], [3.598, 9.522, 9.601], [5.28, 8.943, 12.823], [1.741, 9.798, 5.864], [8.695, 4.367, 10.92], [8.673, 8.107, 7.306], [3.147, 9.31, 8.062], [1.008, 6.025, 13.024], [4.728, 6.579, 12.624], [8.752, 8.659, 11.411], [3.262, 2.797, 5.799], [2.335, 5.307, 8.909], [7.442, 8.18, 10.498], [8.264, 9.792, 12.502], [6.243, 2.783, 11.722], [0.664, 10.103, 12.7], [0.245, 10.005, 6.398], [3.986, 2.717, 23.609], [10.45, 2.687, 20.027], [6.612, 8.988, 15.29], [1.544, 2.716, 23.67], [6.089, 1.056, 19.423], [2.694, 4.465, 23.244], [9.194, 7.965, 21.655], [10.236, 1.735, 15.941], [0.105, 6.215, 22.145], [9.234, 9.72, 23.606], [0.392, 8.137, 17.437], [0.103, 9.951, 19.904], [9.099, 4.616, 18.36], [5.334, 9.556, 20.002], [3.861, 3.253, 17.322], [9.234, 2.72, 23.608], [6.792, 2.717, 23.663], [2.693, 0.965, 23.243], [6.474, 0.968, 21.844], [5.226, 6.129, 20.118], [7.94, 4.467, 23.237], [7.668, 4.452, 19.72], [1.544, 9.714, 23.668], [0.107, 2.717, 22.139], [9.196, 0.974, 21.652], [8.632, 8.373, 15.71], [9.347, 1.053, 19.533], [3.635, 6.154, 18.174], [10.279, 7.608, 14.752], [6.452, 3.231, 15.365], [2.693, 7.964, 23.245], [0.436, 5.9, 19.652], [9.649, 6.809, 18.329], [5.355, 6.218, 22.135], [6.469, 4.468, 21.846], [7.94, 7.966, 23.237], [4.243, 1.125, 15.247], [7.75, 4.676, 16.429], [3.946, 0.968, 21.658], [7.711, 10.298, 19.588], [6.793, 6.218, 23.661], [3.986, 9.72, 23.615], [7.104, 8.37, 19.33], [3.945, 7.971, 21.658], [4.063, 7.85, 19.529], [7.943, 0.968, 23.235], [1.222, 0.966, 21.854], [0.109, 9.715, 22.139], [5.551, 7.963, 18.09], [4.317, 4.472, 19.238], [2.444, 3.601, 19.266], [5.356, 2.717, 22.136], [2.239, 9.731, 15.423], [0.963, 3.225, 17.331], [6.354, 4.524, 18.213], [1.22, 4.468, 21.858], [1.546, 6.215, 23.676], [3.989, 6.218, 23.612], [2.384, 1.047, 17.982], [6.794, 9.718, 23.663], [4.0, 7.373, 15.332], [8.329, 8.472, 17.811], [9.191, 4.473, 21.653], [3.942, 4.471, 21.655], [9.234, 6.216, 23.617], [5.213, 2.803, 20.027], [1.222, 7.962, 21.856], [1.155, 9.827, 18.168], [5.355, 9.718, 22.14], [5.878, 7.273, 14.245], [7.996, 6.58, 19.652], [6.471, 7.968, 21.846], [5.829, 0.057, 14.04], [5.173, 2.338, 16.348], [2.571, 8.87, 19.072], [3.075, 0.455, 13.158], [1.58, 1.756, 15.086], [5.892, 1.182, 17.551], [9.518, 7.392, 11.988], [7.911, 3.042, 14.032], [0.508, 4.139, 19.042], [10.104, 0.732, 17.688], [9.589, 0.121, 13.443], [6.133, 5.973, 15.843], [7.73, 2.396, 19.618], [7.707, 3.509, 11.897], [9.485, 6.378, 13.553], [9.351, 1.891, 13.92], [8.524, 4.778, 14.337], [4.792, 6.734, 16.859], [1.906, 7.718, 14.575], [4.97, 3.764, 11.916]]}, "structure_after_r2SCAN": {"cell_angstrom": [10.5, 10.5, 29.0], "elements": "O O O O O Si Si O O O O O O O Si O O Si O O O Si Si Si Si O O Si O O O Si O Si O O O O O O O Si O O O Si O Si O O Si Si O O Si O Si O O Si Si O O O Si O Si O O Si O Si O O O O Hf Hf O Hf Hf O O O O O O O O Hf O O Hf Hf O Hf O Hf Hf O O O Hf O Hf Hf O Hf O Hf O O O O Hf O Hf Hf O Hf O Hf O Hf O O O O O O O O O O O O O O O Hf Hf Hf O O Sm Ga O O O O O Ga Ga O Ga O O O Ga O O Ga Sm O", "tags": "00010000110000011110000101110100111110010010011010111110110100111001111021121221221111122221212221111121122211212212122211121112221211222121211211111111111111111111", "positions_angstrom": [[8.595, 2.858, 5.324], [7.49, 2.323, 7.634], [4.572, 2.184, 7.919], [2.741, 8.327, 12.533], [8.938, 7.068, 8.576], [7.246, 3.088, 6.225], [4.482, 1.883, 6.329], [7.182, 4.684, 6.508], [9.087, 6.438, 16.308], [4.833, 0.048, 9.535], [0.291, 10.341, 7.989], [3.583, 8.041, 5.872], [9.866, 8.601, 6.282], [5.073, 6.066, 6.436], [10.054, 2.414, 5.926], [10.122, 4.376, 11.592], [2.278, 3.979, 11.847], [4.795, 1.654, 9.42], [3.58, 2.231, 10.329], [5.875, 2.416, 5.645], [7.478, 7.368, 6.474], [3.532, 6.531, 6.476], [8.811, 2.454, 8.556], [4.208, 7.806, 11.892], [6.568, 6.095, 7.011], [8.785, 3.785, 9.413], [2.491, 10.08, 10.614], [2.804, 2.79, 17.67], [2.935, 6.519, 7.997], [3.643, 4.794, 9.78], [10.207, 0.818, 5.588], [3.209, 9.513, 6.46], [6.176, 2.181, 10.127], [2.229, 9.885, 12.202], [9.426, 10.328, 15.145], [7.905, 7.173, 13.833], [9.016, 1.163, 9.485], [2.65, 5.409, 5.662], [6.499, 6.269, 8.632], [6.546, 1.729, 12.838], [4.184, 0.282, 6.084], [2.167, 3.931, 6.204], [1.275, 5.675, 10.094], [8.343, 9.506, 8.101], [10.048, 2.59, 7.536], [7.673, 6.833, 9.601], [9.066, 2.998, 16.194], [9.527, 10.202, 8.998], [7.874, 5.72, 10.735], [0.786, 3.398, 5.5], [3.618, 3.724, 10.991], [2.851, 0.734, 14.768], [9.831, 9.375, 10.316], [4.117, 8.091, 10.292], [1.095, 5.09, 11.665], [2.064, 4.099, 7.838], [3.618, 9.477, 9.592], [5.332, 8.747, 12.611], [1.741, 9.798, 5.864], [8.706, 4.384, 10.876], [8.673, 8.107, 7.306], [3.147, 9.31, 8.062], [1.019, 5.951, 13.027], [4.672, 6.401, 12.484], [8.798, 8.615, 11.345], [3.262, 2.797, 5.799], [2.335, 5.307, 8.909], [7.456, 8.182, 10.466], [8.302, 9.717, 12.453], [6.263, 2.743, 11.641], [0.772, 10.136, 12.72], [0.245, 10.005, 6.398], [4.479, 2.781, 23.319], [10.909, 2.753, 19.746], [6.677, 8.853, 15.11], [2.038, 2.78, 23.38], [6.58, 1.122, 19.136], [3.187, 4.529, 22.954], [9.687, 8.029, 21.366], [10.377, 1.736, 15.664], [0.599, 6.279, 21.856], [9.728, 9.784, 23.316], [1.036, 7.992, 17.075], [0.612, 9.989, 19.579], [9.585, 4.727, 18.096], [5.829, 9.622, 19.726], [4.275, 3.389, 17.113], [9.727, 2.784, 23.318], [7.286, 2.781, 23.373], [3.186, 1.029, 22.953], [6.967, 1.032, 21.555], [5.708, 6.215, 19.848], [8.433, 4.531, 22.947], [8.194, 4.496, 19.469], [2.038, 9.778, 23.378], [0.6, 2.781, 21.85], [9.69, 1.038, 21.362], [8.649, 8.41, 15.487], [9.855, 1.079, 19.253], [4.008, 6.249, 18.013], [10.282, 7.844, 14.462], [6.717, 3.268, 15.107], [3.186, 8.028, 22.956], [0.84, 6.008, 19.457], [10.088, 6.854, 18.032], [5.849, 6.282, 21.846], [6.963, 4.532, 21.556], [8.434, 8.03, 22.948], [4.372, 1.219, 15.16], [8.038, 4.718, 16.198], [4.439, 1.032, 21.368], [8.201, 10.355, 19.304], [7.287, 6.282, 23.371], [4.48, 9.784, 23.325], [7.583, 8.42, 19.107], [4.438, 8.035, 21.369], [4.517, 7.95, 19.27], [8.436, 1.032, 22.945], [1.715, 1.03, 21.564], [0.602, 9.779, 21.849], [6.048, 7.987, 17.848], [4.786, 4.541, 19.033], [2.897, 3.7, 19.083], [5.849, 2.781, 21.847], [2.337, 9.902, 15.584], [1.406, 3.436, 17.114], [6.806, 4.577, 18.012], [1.713, 4.532, 21.568], [2.04, 6.279, 23.386], [4.482, 6.282, 23.322], [2.771, 1.198, 17.731], [7.288, 9.782, 23.374], [4.246, 7.458, 15.212], [8.858, 8.544, 17.589], [9.684, 4.537, 21.363], [4.436, 4.535, 21.366], [9.728, 6.28, 23.327], [5.685, 2.845, 19.75], [1.715, 8.025, 21.567], [1.664, 9.898, 17.756], [5.848, 9.782, 21.85], [5.959, 7.125, 13.991], [8.473, 6.637, 19.397], [6.965, 8.032, 21.557], [5.809, -0.056, 13.861], [5.484, 2.383, 16.138], [3.134, 9.061, 18.689], [3.245, 0.256, 13.195], [1.719, 1.849, 14.824], [6.286, 1.207, 17.265], [9.614, 7.333, 11.796], [8.078, 3.066, 13.798], [0.978, 4.252, 18.828], [10.552, 0.75, 17.39], [9.632, 0.113, 13.294], [6.323, 5.891, 15.628], [8.216, 2.445, 19.315], [7.714, 3.517, 11.849], [9.611, 6.403, 13.404], [9.494, 1.917, 13.667], [8.781, 4.765, 14.173], [5.144, 6.813, 16.677], [1.939, 7.689, 14.866], [4.989, 3.708, 11.88]]}, "notes_on_the_results": {"known_limit": "Where our DFT code holds a lanthanide's 4f shell in the core, it uses pslibrary's PAW files with an added f projector. That projector was set by agreement with VASP, so a repeat in VASP isn't wholly independent. "}, "run_times": ["melt and quench of 2 cells with the learned potential PET-MAD, 64 runs (164 atoms): 2,119 to 5,181 s each on 4 vCPUs (AMD EPYC, Intel Xeon).", "r²SCAN relaxation in our DFT code, 128 runs (164 atoms): 123 to 855 s each on 16 vCPUs (AMD EPYC, Intel Xeon).", "HSE06 single point in our DFT code, 4 runs (164 atoms): 440 to 937 s each on 16 vCPUs (AMD EPYC, Intel Xeon)."]}